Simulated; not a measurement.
{"series": "Films of Li (space group R-3m) with diffuse faces", "what_changes": "the face and the current's direction", "about": "These values are gathered from the members' own records, and the series may have further members that aren't given here. A pair of members is compared in the methods that have both. The methods disagree on it if two put it in opposite orders, each by more than any stated margin, and it's otherwise too close to tell if one is within that margin. Signs are counted likewise. A percentage is null where the mean size is within the margin. Agreement between methods doesn't show that they're right.", "quantities": [{"quantity": "the resistivity at 10 nm and 295 K, in µΩ cm", "methods_and_checks": ["Plane-wave PAW DFT, on perfect crystals, each at its functional's own 0 K lattice. Each film or square line is a flawless single crystal at 295 K, with the bulk's bands, and with walls that are assumed to scatter every electron diffusely. Grain boundaries, liners, surface states and confinement are left out, so the narrowest widths only show that model's limit. It's solved in the relaxation-time approximation, in which each state takes the transport time of the nearest patch of the Fermi surface in the bulk's full Boltzmann solution for scattering by phonons. A mean is over 192 evenly spread orientations, as for long grains in series. This model passed its lab check on elemental metals' films. With diffuse faces the main method differed from 16 measured rises in resistivity of thin single-crystal films, of 6 elemental metals and nearly all from one laboratory, by 39% on average (12 too low), where our limit for passing is 50%, and gave about half of the one magnet's. It differed from 12 less certain values by a factor of 1.5 on average. An earlier study of this model missed a stricter limit on more films. Lines are unchecked. No compound has a firm check. The indices count a conventional cell whose a, b and c are 3.10, 3.10 and 22.77 Å."], "members": [{"member": "(0001), with the current along [11-20]", "r²SCAN": 14.8, "PBEsol": 15.6, "RPBE": 15.1}, {"member": "(0001), with the current at right angles to [11-20]", "r²SCAN": 14.8, "PBEsol": 15.6, "RPBE": 15.1}, {"member": "(10-10), with the current along [-12-10]", "r²SCAN": 13.1, "PBEsol": 13.9, "RPBE": 13.4}, {"member": "(10-10), with the current at right angles to [-12-10]", "r²SCAN": 14.3, "PBEsol": 15.2, "RPBE": 14.7}, {"member": "(11-20), with the current along [1-100]", "r²SCAN": 14.8, "PBEsol": 15.6, "RPBE": 15.1}, {"member": "(11-20), with the current at right angles to [1-100]", "r²SCAN": 14.4, "PBEsol": 15.3, "RPBE": 14.8}, {"member": "(10-11), with the current along [-12-10]", "r²SCAN": 13.2, "PBEsol": 14.1, "RPBE": 13.6}, {"member": "(10-11), with the current at right angles to [-12-10]", "r²SCAN": 14.2, "PBEsol": 15.1, "RPBE": 14.6}], "agreement": {"margin": 0.1, "all methods": {"on_each_member's_sign": {"agree": 8, "disagree": 0}, "on_each_pair's_order": {"agree": 22, "disagree": 0, "too_close_to_tell": 6}}, "PBEsol against r²SCAN": {"on_each_member's_sign": {"agree": 8, "disagree": 0}, "on_each_pair's_order": {"agree": 22, "disagree": 0, "too_close_to_tell": 6}, "mean_difference": 0.85, "mean_absolute_difference_as_percent_of_the_mean_size": 6.0, "mean_absolute_difference_in_changes_between_members_as_percent_of_their_mean_size": 7.3}, "RPBE against r²SCAN": {"on_each_member's_sign": {"agree": 8, "disagree": 0}, "on_each_pair's_order": {"agree": 22, "disagree": 0, "too_close_to_tell": 6}, "mean_difference": 0.35, "mean_absolute_difference_as_percent_of_the_mean_size": 2.5, "mean_absolute_difference_in_changes_between_members_as_percent_of_their_mean_size": 7.3}}}]}